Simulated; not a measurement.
{"formula": "CoPtGa2", "space_group": "P4/mmm", "property": "magnetocrystalline anisotropy and orbital moments", "method": {"name": "r²SCAN with spin–orbit coupling, in the projected form, by second variation, summed by tetrahedra", "program": "dft", "known_error": "On 20 ferromagnetic metals in our tests, given their measured structures and orders, it had the measured easy direction for 16 and the anisotropy constant within a factor of two for 10, but another order can reverse its sign. r²SCAN has no unique form for spins that can tilt. On 60 random magnets with small cells, in the DFT code but with smearing, older PAW data and coarser k-meshes, the spin–orbit part in its multicollinear form, which we trust less, differed from the projected form's by a median of 21%, and had the other sign for 6. In the projected form, second variation came within 10% of self-consistent runs for 56 of the 58 of those that had both."}, "notes": ["With so heavy an element, second variation can be a third off a self-consistent result.", "The anisotropy is for 0 K, and includes the dipolar energy. We haven't tested the orbital moments against measurements.", "The remaining notes are on the crystal's structure and ground state.", "r²SCAN puts the magnetic metals Cr, Fe and Co too low in energy beside many of their compounds, so one that has been made can seem unstable, most of all where that element is among its competing phases.", "r²SCAN can give a metal moments that are too large, or that the real one lacks, and can choose the wrong order."], "structure": {"cell": {"a": 2.997, "c": 5.911}, "sites": [["Co", "1a", 0, 0, 0], ["Pt", "1b", 0, 0, 0.5], ["Ga", "2h", 0.5, 0.5, 0.2255]], "relaxed_in": "r²SCAN", "starting_structure": "a calculated one from the Alexandria database"}, "values": {"anisotropy_constant_MJ_per_m3": -0.14, "anisotropy_energy_meV_per_magnetic_atom": -0.045, "easy_plane_at_right_angles_to": "c", "direction_is_clear_of_the_k_point_error": true, "field_that_turns_it_out_of_the_plane_T": 1.5, "spin_magnetisation_T": 0.23, "orbital_moments_μB": {"spins along c": {"Co": 0.023, "Pt": 0.01, "Ga": -0.003}, "spins along a": {"Co": 0.048, "Pt": 0.011, "Ga": -0.003}}}, "ground_state": {"method": "r²SCAN", "program": "dft", "energy_above_hull_meV_per_atom": 119, "magnetic_order": "ferromagnetic"}, "notes_on_the_results": {"notes": ["Spin–orbit coupling is added to the collinear state by second variation. In r²SCAN the spin moments within atomic spheres are Co 1.11, Pt 0.06 μB.", "The spins lie in the plane at right angles to c. Along c they cost 0.045 meV per magnetic atom more, so K = −0.135 MJ/m³, to within about 0.043 from the k-points and how they are summed.", "In meV per magnetic atom, the energy along a less that along c is made of −0.042 from spin–orbit coupling in second variation with smearing, +0.003 from removing the smearing and −0.006 from the dipolar fields between the atoms (without a sample's shape). Half the change in each element's spin–orbit energy is Co +0.011, Pt −0.055, Ga +0.015. That splits what two elements cause together equally between them, and would add up to the first part if second order were exact.", "Orbital moments are means over a site's atoms, projected on orthogonalised (Löwdin) atomic orbitals, in second variation, and positive where parallel to the atom's spin.", "As a magnet it has no easy axis, and so no magnetic hardness.", "The dipolar part is summed over the spin density of the run without spin–orbit coupling. It leaves out each atom's field on itself, taking an atom to be all the points that lie nearest to it. With touching spheres as the atoms, it would be −0.0054 meV per magnetic atom, in place of −0.0058.", "In its projected form, r²SCAN sees the spin density only along the direction that is being tested, so a tilt of the spins away from that direction has no exchange field.", "The finest k-mesh has 31,941 points. The directions' energies are summed on it by tetrahedra, which have no smearing but converge more slowly with the k-mesh. The density, the spin and orbital moments and the elements' shares have a Gaussian smearing of 0.1 eV. The PAW data and the cutoff, of 627 eV, are the defaults of the DFT code."]}, "run_times": {"this_property": ["r²SCAN single point (4 atoms, 1,183 k-points, spin-polarised): 10 s on 4 vCPUs (Intel Xeon).", "NumPy and SciPy, dipolar sum over the spin density: 1 s on 4 vCPUs (Intel Xeon).", "r²SCAN single point with force-theorem magnetic anisotropy, continued from the converged state, 2 runs (4 atoms, 1,183 k-points, spin-polarised): 72 s (9,464-point k-mesh for the non-self-consistent bands) and 2.4 min (31,941-point k-mesh for the non-self-consistent bands) on 4 vCPUs (Intel Xeon).", "Together these used 15 vCPU-minutes."]}}